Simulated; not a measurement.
{"formula": "ZrZnGaAl", "space_group": "Pmmm", "property": "electric field gradients and quadrupole couplings", "method": {"name": "r²SCAN", "program": "dft", "known_error": "In our tests on 74 crystals, 83 quadrupole couplings of various elements lay typically 10% from the measured ones, and within 25% four times in five, though small ones can be far off."}, "notes": ["The gradients are for atoms at rest. Vzz is the tensor's principal value of largest size. A coupling is the size of eQVzz/h, for the isotope's tabulated quadrupole moment Q (Stone, IAEA, INDC(NDS)-0833, 2021)."], "caution": "Some of these results are doubtful; see the notes after them.", "structure": {"cell": {"a": 4.013, "b": 4.044, "c": 4.08}, "sites": [["Zr", "1a", 0, 0, 0], ["Zn", "1g", 0, 0.5, 0.5], ["Ga", "1f", 0.5, 0.5, 0], ["Al", "1d", 0.5, 0, 0.5]], "relaxed_in": "r²SCAN", "starting_structure": "a calculated one from the Alexandria database"}, "values": {"sites": {"Zr": {"Vzz_1e21_V_per_m2": 0.98, "asymmetry": 0.15, "isotope": "91Zr", "quadrupole_coupling_size_MHz": 4.16, "highest_NQR_line_MHz": 1.24}, "Zn": {"Vzz_1e21_V_per_m2": 4.83, "asymmetry": 0.45, "isotope": "67Zn", "quadrupole_coupling_size_MHz": 14.3, "highest_NQR_line_MHz": 4.12}, "Ga": {"Vzz_1e21_V_per_m2": 8.39, "asymmetry": 0.04, "isotope": "69Ga", "quadrupole_coupling_size_MHz": 34.7, "highest_NQR_line_MHz": 17.4}, "Al": {"Vzz_1e21_V_per_m2": 2.9, "asymmetry": 0.33, "Vzz_axis": "along b", "isotope": "27Al", "quadrupole_coupling_size_MHz": 10.3, "highest_NQR_line_MHz": 3.02}}}, "ground_state": {"method": "r²SCAN", "program": "dft", "energy_above_hull_meV_per_atom": 0, "magnetic_order": "none"}, "notes_on_the_results": {"notes": ["By Löwdin's projections, Al's p orbital along the axis of Vzz holds 0.70 electrons, and the two across it 0.84 each on average. These counts move charge from anions to cations, so they compare only between sites with like neighbours, and to about 0.03 electron. In our tests an imbalance of under 0.2 electron followed the gradient poorly.", "At Zr, Zn and Ga, a coarser mesh of k-points may change the gradient by up to a quarter, or by 0.04 × 10²¹ V/m² where it is small."]}, "run_times": {"this_property": ["r²SCAN single point with electric field gradients, 2 runs (4 atoms): 12 s (5,850 k-points) and 20 s (15,200 k-points) on 16 vCPUs (AMD EPYC).", "r²SCAN single point (4 atoms, 3,168 k-points): 24 s on 4 vCPUs (AMD EPYC).", "Together these used 10 vCPU-minutes."]}}